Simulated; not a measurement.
{"material": "amorphous Ge₂₃In₁₀Te₆₇", "family": "selector and phase-change alloys", "design": {"base": "Te", "second": "Ge", "second_percent": 23, "third": "In", "third_percent": 10, "fourth": null, "fourth_percent": 0}, "nominal_atomic_percent": {"Ge": 23.0, "In": 10.0, "Te": 67.0}, "method": "One cell of this glass, which learned potentials quenched from the melt and DFT then relaxed. One cell's values scatter about the glass's. The melts were cooled under a load, which was chosen to bring six trial glasses near their measured densities. So fast a quench leaves more disorder than a real glass has, and the composition may really crystallise or unmix. VASP then calculated the cells in r²SCAN+rVV10 at one k-point, without spin. A cell counts as relaxed if no force is over 0.15 eV/Å. A learned potential proposes how the ions follow a strain or a field, and directions in which it slides are pinned. That can leave one cell's modulus a fifth too high. The moduli are Voigt's averages, an upper bound. Neighbours are counted within 0.4 Å of the sum of their covalent radii but not across four-membered rings, and their means are over the atoms. The mean bond length averages each kind of bond's median. The formation energy is from the elements' crystals and molecules, whose runs had their own cutoff and k-meshes, with no correction. The electrons' responses are plain r²SCAN's. The spectrum is of independent electrons on a finer mesh, with the empty bands raised by HSE06's shift. Tauc's line is fitted where α is 100,000 to 400,000 per cm. The index is at 1550 nm, from that spectrum alone. The index leaves out the defects' absorption, below the Tauc gap or under 0.25 eV in r²SCAN. A nearly gapless cell's index can be a fifth from the others'.", "check_against_measurements": {"summary": "Against measurements on chalcogenide films and glasses, this method's mean error, and its root-mean-square error in a change, were: density 3% low and 4% (32 cases, and 1 with no value); Young's modulus 14% low and 20% (32 cases); index 7% high and 11% (18 cases); dielectric constant κ 4% high and 24% (8 cases, and 2 with no value); Tauc gap 22% low and 29% (27 cases). Over amorphous materials of all sorts, they were 1% high and 2% for 50 bond lengths, and 1% high and 13% for 53 coordination numbers. Between like materials the Tauc gap did no better than predicting no change. There were too few cases to judge dielectric constant κ. No formation energy or thermal conductivity was compared.", "properties": {"density": {"bar": "met", "least_change_taken_as_resolved": "10%"}, "Young's modulus": {"bar": "missed, with an error in a change of 20%, against a bar of 13% and 44% for predicting no change", "least_change_taken_as_resolved": "22%"}, "refractive index": {"bar": "missed, with an error in a change of 11%, against a bar of 3.5% and 22% for predicting no change", "least_change_taken_as_resolved": "13%"}, "mean bond length": {"bar": "missed, with an error in a change of 2.7% among films, against a bar of 2% and 22% for predicting no change", "least_change_taken_as_resolved": "4%"}, "mean coordination number": {"bar": "missed, with an error in a change of 13% (15% among films), against a bar of 10% and 69% for predicting no change", "least_change_taken_as_resolved": "17%"}}, "failed": {"Tauc gap, between like materials": "an error in a change of 29%, against a bar of 9% and 24% for predicting no change"}}, "atoms_in_the_cell": {"Ge": 23, "In": 10, "Te": 67}, "density_g_per_cm3": 5.543, "youngs_modulus_gpa": 22.754, "mean_coordination": 2.92, "mean_bond_length_angstrom": 2.783, "formation_energy_ev_per_atom": -0.032, "refractive_index": 4.336, "tauc_gap_ev": 0.666, "bulk_modulus_gpa": 19.217, "shear_modulus_gpa": 8.734, "hse06_gap_between_levels_at_gamma_ev": 0.304, "failures": ["It gave no response to a field. Its gap in r²SCAN is under 0.25 eV, which is too narrow for a finite field."], "structure_from_the_learned_potential": {"cubic_cell_side_angstrom": 14.884, "positions_angstrom": {"Ge": [[11.43, 12.037, 14.593], [11.568, 1.043, 8.476], [0.576, 12.406, 13.067], [13.676, 8.297, 6.863], [7.143, 4.721, 7.983], [11.819, 2.592, 3.227], [13.225, 4.792, 8.029], [11.345, 9.485, 11.706], [0.351, 0.697, 5.849], [3.052, 5.157, 3.055], [10.203, 13.38, 10.644], [2.964, 2.974, 7.76], [8.395, 12.003, 11.601], [2.334, 0.812, 13.226], [12.241, 4.861, 11.882], [8.952, 2.763, 5.989], [14.37, 6.069, 3.811], [4.615, 9.936, 13.657], [12.984, 8.092, 10.28], [10.713, 4.236, 0.241], [0.752, 5.441, 11.023], [4.135, 11.22, 11.286], [5.706, 2.944, 5.086]], "In": [[4.887, 3.383, 0.84], [5.875, 8.161, 1.699], [8.566, 9.478, 14.634], [12.464, 1.015, 13.044], [2.987, 13.745, 1.497], [4.24, 11.778, 7.151], [1.09, 11.445, 8.962], [8.867, 9.558, 4.909], [14.034, 14.32, 1.464], [4.876, 5.248, 10.538]], "Te": [[14.773, 14.685, 11.92], [7.284, 4.49, 1.613], [13.444, 14.59, 4.211], [5.427, 6.165, 3.564], [10.2, 13.601, 8.072], [2.465, 2.367, 10.319], [8.589, 8.293, 2.372], [8.855, 9.575, 10.863], [10.202, 0.985, 11.404], [10.829, 5.134, 2.635], [4.666, 8.957, 9.709], [7.944, 12.248, 5.236], [13.978, 3.211, 10.241], [8.681, 2.556, 14.852], [6.372, 7.824, 13.766], [14.328, 11.676, 0.419], [11.677, 9.696, 3.886], [0.32, 9.81, 5.426], [6.7, 10.607, 7.983], [5.612, 14.649, 1.766], [1.81, 6.449, 4.977], [2.049, 12.152, 3.576], [11.332, 8.954, 14.334], [2.541, 9.429, 7.44], [4.489, 5.193, 7.643], [7.965, 2.289, 8.374], [4.673, 1.18, 6.938], [8.234, 4.04, 12.293], [7.713, 1.335, 4.239], [14.233, 0.055, 8.203], [11.529, 2.577, 6.015], [2.137, 9.025, 14.182], [3.665, 2.578, 3.322], [2.662, 14.41, 5.398], [13.106, 3.451, 14.371], [1.769, 3.871, 13.088], [13.949, 6.821, 12.6], [2.906, 5.384, 0.343], [6.193, 12.888, 10.658], [0.28, 6.763, 8.426], [4.975, 12.055, 4.43], [8.393, 12.258, 14.205], [1.327, 1.116, 0.894], [14.444, 7.565, 1.686], [14.222, 12.308, 7.001], [3.132, 13.319, 9.246], [7.535, 6.151, 10.154], [11.425, 14.799, 0.494], [0.553, 10.304, 11.46], [6.367, 8.459, 6.194], [8.564, 12.872, 2.58], [11.875, 9.856, 7.974], [4.963, 10.731, 1.295], [3.145, 7.187, 11.452], [3.072, 12.966, 13.607], [5.294, 1.123, 14.152], [5.193, 2.516, 11.041], [9.932, 6.082, 13.357], [11.275, 12.133, 2.714], [2.079, 8.799, 2.059], [12.201, 12.026, 11.639], [12.293, 6.674, 5.35], [9.736, 8.223, 7.279], [14.389, 3.51, 3.226], [11.267, 6.092, 9.54], [0.895, 3.266, 6.007], [8.393, 5.341, 5.798]]}}, "structure_relaxed_by_dft": {"cubic_cell_side_angstrom": 15.045, "positions_angstrom": {"Ge": [[11.55, 12.188, 14.78], [11.667, 1.026, 8.538], [0.611, 12.51, 13.328], [13.767, 8.424, 6.87], [7.188, 4.843, 8.166], [11.918, 2.614, 3.302], [13.15, 5.015, 8.018], [11.566, 9.645, 11.775], [0.26, 0.633, 5.918], [3.135, 5.147, 3.081], [10.386, 13.528, 10.729], [2.77, 3.158, 8.17], [8.547, 12.186, 11.69], [2.264, 0.753, 13.559], [12.207, 4.87, 11.861], [8.992, 2.852, 6.115], [14.489, 6.241, 3.915], [4.605, 9.829, 13.725], [13.296, 8.248, 10.386], [10.92, 4.419, 0.194], [0.623, 5.196, 10.787], [4.364, 11.412, 11.314], [5.645, 2.986, 5.458]], "In": [[4.939, 3.256, 0.921], [5.946, 8.238, 1.672], [8.719, 9.632, 14.812], [12.73, 1.123, 13.175], [2.954, 13.947, 1.587], [4.22, 11.934, 7.128], [1.069, 11.426, 9.171], [8.909, 9.736, 4.927], [14.121, 14.438, 1.591], [5.006, 5.589, 10.82]], "Te": [[15.04, 14.828, 12.126], [7.33, 4.55, 1.487], [13.465, 14.652, 4.337], [5.521, 6.18, 3.492], [10.274, 13.738, 8.158], [3.139, 2.097, 10.707], [8.655, 8.452, 2.374], [9.047, 9.766, 10.963], [10.493, 1.007, 11.435], [10.993, 5.161, 2.653], [4.843, 9.208, 9.703], [7.99, 12.47, 5.195], [13.888, 3.257, 10.042], [8.908, 2.724, 14.816], [6.563, 7.895, 13.886], [14.445, 11.785, 0.48], [11.782, 9.812, 3.747], [0.342, 9.91, 5.481], [6.754, 10.766, 7.92], [5.622, 14.653, 2.075], [1.855, 6.403, 4.993], [2.073, 12.288, 3.656], [11.487, 9.044, 14.424], [2.528, 9.563, 7.461], [4.527, 5.255, 7.938], [8.078, 2.428, 8.553], [4.422, 1.248, 7.315], [8.546, 4.161, 12.232], [7.61, 1.433, 4.446], [14.395, 0.009, 8.341], [11.593, 2.713, 6.083], [2.476, 8.33, 14.244], [3.767, 2.579, 3.525], [2.645, 14.497, 5.592], [13.314, 3.522, 14.588], [1.792, 3.517, 12.726], [14.174, 6.639, 12.538], [2.628, 4.889, 0.512], [6.364, 13.108, 10.704], [0.246, 6.837, 8.333], [5.025, 12.202, 4.381], [8.452, 12.405, 14.308], [1.227, 1.13, 1.054], [14.65, 7.555, 1.674], [14.451, 12.417, 7.171], [3.162, 13.287, 9.512], [7.668, 6.418, 10.222], [11.6, 14.931, 0.382], [0.574, 10.368, 11.763], [6.31, 8.675, 6.113], [8.542, 12.986, 2.477], [12.003, 10.061, 7.933], [4.854, 10.746, 1.177], [3.026, 7.488, 11.257], [3.109, 13.022, 13.903], [5.515, 0.905, 14.592], [5.732, 3.02, 11.714], [10.068, 6.338, 13.539], [11.299, 12.306, 2.661], [2.081, 8.962, 1.924], [12.403, 12.208, 11.701], [12.264, 6.918, 5.348], [9.95, 8.337, 7.207], [14.517, 3.582, 3.41], [11.384, 6.398, 9.705], [0.628, 3.255, 6.033], [8.352, 5.424, 5.929]]}}, "run_times": ["melt and quench on a learned NEP in LAMMPS, and an anneal on PET-MAD-S 1.6, 6 runs (100 atoms): 621 to 701 s each on 4 vCPUs (Intel Xeon).", "r²SCAN+rVV10 relaxation in VASP, 6 runs (100 atoms): 610 to 2,124 s each on 16 vCPUs (AMD EPYC).", "r²SCAN response to a field in VASP, with no result, 3 runs: 103 to 8,593 s each on 16 vCPUs (AMD EPYC, Intel Xeon).", "r²SCAN+rVV10 elastic constants in VASP, 6 runs (100 atoms): 938 to 1,792 s each on 16 vCPUs (AMD EPYC, Intel Xeon).", "HSE06 levels in VASP, 4 runs (100 atoms): 160 to 241 s each on 16 vCPUs (AMD EPYC).", "r²SCAN optical spectrum in VASP, 4 runs (100 atoms): 527 to 863 s each on 16 vCPUs (AMD EPYC, Intel Xeon).", "r²SCAN response to a field in VASP (100 atoms): 2,867 s on 16 vCPUs (AMD EPYC).", "r²SCAN+rVV10 force constants in VASP (100 atoms): 637 s on 16 vCPUs (AMD EPYC)."]}